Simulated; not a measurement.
{"formula": "C10H21NO7", "space_group": "P2_1", "property": "Bader charges", "method": {"name": "r²SCAN+rVV10, with Bader's analysis of the density", "program": "our DFT code", "known_error": "In our tests on over 100 crystals, our DFT code's and VASP's mean charges of an element differed by 0.01 e in the median, and by about 0.3 e at most, in perchlorates, where our DFT code's match a calculation with all the electrons."}, "notes": ["Sites are numbered by element in the order of the structure's list, and are given only where an element's atoms differ by 0.05 e or more.", "A Bader charge is not an oxidation state: in a salt it's usually smaller, and in an alloy it also counts how the atoms share the space.", "Our own script averages the atoms' charges, and gives any maximum of the density on a bond between two like atoms of a non-metal or metalloid to those atoms.", "The remaining notes are on the crystal's structure and ground state.", "In a crystal of molecules, the gap in r²SCAN+rVV10 was typically 35 to 45% narrower than by G₀W₀ in our tests."], "values": {"mean_charges_e": {"C": 0.5, "H": 0.23, "O": -1.21, "N": -1.3}, "charges_of_unlike_sites_e": {"C1": -0.03, "C2": 0.4, "C3": 0.5, "C4": 0.51, "C5": -0.03, "C6": 1.53, "C7": 0.54, "C8": 0.5, "C9": 0.53, "C10": 0.55, "H1": 0.07, "H2": 0.05, "H3": 0.63, "H4": 0.04, "H5": 0.02, "H6": 0.63, "H7": 0.0, "H8": 0.02, "H9": 0.65, "H10": 0.01, "H11": 0.64, "H12": 0.02, "H13": 0.07, "H14": 0.63, "H15": 0.46, "H16": 0.05, "H17": 0.01, "H18": 0.04, "H19": 0.05, "H20": 0.63, "H21": 0.02, "O1": -1.18, "O2": -1.2, "O3": -1.21, "O4": -1.26, "O5": -1.2, "O6": -1.18, "O7": -1.21}, "mean_basin_volumes_Å3": {"C": 6.9, "H": 5.1, "O": 15.7, "N": 13.2}}, "structure": {"cell": {"a": 4.666, "b": 21.974, "c": 5.985, "beta": 89.92}, "sites": [["C", "2a", -0.0184, 0, 0.3198], ["C", "2a", 0.0997, 0.0541, 0.1902], ["C", "2a", 0.2013, 0.2672, 0.6008], ["C", "2a", 0.1974, 0.361, 0.3616], ["C", "2a", 0.2532, 0.0341, -0.0225], ["C", "2a", 0.3165, 0.148, 0.3409], ["C", "2a", 0.3562, 0.211, 0.6892], ["C", "2a", 0.3867, 0.3136, 0.4779], ["C", "2a", 0.3688, 0.4088, 0.2361], ["C", "2a", 0.5225, 0.1737, 0.5131], ["H", "2a", 0.0364, 0.252, 0.4847], ["H", "2a", 0.074, 0.5855, 0.8514], ["H", "2a", 0.1003, 0.3157, 0.0836], ["H", "2a", 0.0673, 0.3839, 0.4887], ["H", "2a", 0.1251, 0.515, 0.5272], ["H", "2a", 0.1142, 0.8128, 0.2639], ["H", "2a", 0.0998, 0.014, 0.8609], ["H", "2a", 0.1708, 0.4744, 0.7819], ["H", "2a", 0.147, 0.177, 0.9507], ["H", "2a", 0.1556, 0.9687, 0.3635], ["H", "2a", 0.1466, 0.6423, 0.3235], ["H", "2a", 0.2194, 0.442, 0.1662], ["H", "2a", 0.3563, 0.0724, 0.8945], ["H", "2a", 0.2963, 0.866, 0.8859], ["H", "2a", 0.4212, 0.0652, 0.4449], ["H", "2a", 0.3312, 0.7036, 0.5795], ["H", "2a", 0.4125, -0.0006, 0.0171], ["H", "2a", 0.5123, 0.2249, 0.8168], ["H", "2a", 0.519, 0.2912, 0.3514], ["H", "2a", 0.4746, 0.3553, 0.7636], ["H", "2a", 0.4875, 0.9326, 0.6485], ["O", "2a", -0.0007, 0.8316, 0.7845], ["O", "2a", 0.0706, 0.2966, 0.7879], ["O", "2a", 0.1511, 0.1714, 0.7868], ["O", "2a", 0.179, 0.1834, 0.2192], ["O", "2a", 0.3262, 0.6257, 0.3853], ["O", "2a", 0.4218, 0.8435, 0.3722], ["O", "2a", 0.4758, 0.8833, 0.9451], ["N", "2a", 0.2942, 0.0878, 0.3357]], "relaxed_in": "r²SCAN+rVV10", "starting_structure": "a measured one from the Crystallography Open Database"}, "ground_state": {"method": "r²SCAN+rVV10", "program": "our DFT code", "energy_above_hull_meV_per_atom": 155, "magnetic_order": "none"}, "notes_on_the_results": {"notes": ["The basins leave out 2% of the cell, where the density is under 0.001 electrons per bohr³.", "The remaining notes are on the crystal's structure and ground state.", "Its volume ends 7% smaller than in the measured structure from which it began. The calculation leaves out thermal and zero-point expansion."]}, "run_times": {"this_property": ["Our DFT code, r²SCAN+rVV10 single point with Bader charges (78 atoms, 60 k-points): 93 s on 16 vCPUs (Intel Xeon)."]}}